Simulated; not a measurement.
{"formula": "YPtSb", "space_group": "F-43m", "property": "an insulator's band gap by Slater's half-occupation idea, a semilocal stand-in for GW", "method": {"name": "the DFT-1/2 method, starting from the crystal as relaxed in r²SCAN", "program": "VASP 6.6.1; Quantum ESPRESSO 7.5 for the free atoms' tabulated potentials", "run_in": "PBEsol-1/2", "in_general": "Ferreira, Marques and Teles's method (2008) adds to PBEsol the change in an atom's potential on losing half an electron, cut off to give the widest gap. It is self-consistent, without spin–orbit coupling. Against Tran and Blaha's measured gaps (2017), ours average 0.3 eV too wide for 32 semiconductors (at worst 1.0), and too narrow for five wide-gap oxides (0.5), seven wide-gap halides (1.0), and copper(I) oxide and halides (0.9). Quantum ESPRESSO's atomic code gives that change in the potential, and VASP the levels. Our own scripts trim the change, add it to the PAW data, choose the shells and radii, and find the band edges.", "caveats": ["Its base functional and its rule for d shells were kept here partly because the alternatives overshot measured gaps further, and this crystal may have been among those compared."]}, "structure": {"cell": {"a": 6.585}, "sites": [["Y", "4a", 0, 0, 0], ["Pt", "4c", 0.25, 0.25, 0.25], ["Sb", "4b", 0.5, 0.5, 0.5]], "relaxed_in": "r²SCAN", "starting_structure": "a measured one from the Crystallography Open Database"}, "values": {"band_gap_in_PBEsol-1/2_in_eV": 0.52, "excess_of_the_least_direct_gap_over_the_band_gap_in_PBEsol-1/2_in_eV": 0}, "notes_on_the_results": {"notes": ["Band gap in PBEsol-1/2, by VASP, on the structure that r²SCAN gave: 0.52 eV, direct, at Γ.", "In plain PBEsol, the valence top's projection on the atoms' orbitals is 55% Y d, 21% Sb p and 11% Pt p. Half an electron was taken from Y 4d.", "The radius was scanned on a coarser k-mesh, where plain PBEsol gives a gap of 0.14 eV. With Y 4d's potential cut off at 1.54, 1.80 and 2.11 Å, the gap is 0.51, 0.51 and 0.46 eV, so 1.70 Å was taken, at the peak of a curve through those.", "With the correction, the projection is 68% Y d and 15% Sb p at the valence top, and 74% Pt s and 20% Sb s at the conduction bottom.", "Band gap in r²SCAN itself, by our DFT code in the ground state: 0.46 eV, direct, at Γ."]}, "run_times": {"this_calculation": ["VASP, PBEsol-1/2 ground state and band-edge search, with the coarser runs that choose the correction (3 atoms, 7×7×7 k-mesh): 66 s on 16 vCPUs (AMD EPYC)."]}}